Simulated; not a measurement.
{"formula": "MgAg2Au6", "space_group": "C2/m", "property": "orbital make-up of the electronic states", "method": {"name": "r²SCAN, with Löwdin's projections of the states", "program": "our DFT code", "known_error": "In our tests on 61 crystals, our DFT code and VASP agreed within 0.05 eV on a centre and 1 point on a share nine times in ten, but another choice of orbitals often changes a share by 10 to 60% of itself, and typically moves a centre by 0.1 eV, or by 0.3 for an early metal's d and 0.7 for a metal's p."}, "notes": ["Our DFT code projects the states on free atoms' orbitals, made orthogonal by Löwdin's method, and our own script averages over energy, so counts and shares are approximate.", "A shell's centre is the mean energy of the middle 80% of its filled states, over all its element's atoms, and its marks are the means around their 10% and 90% points. Its count includes its share of the bonds, so a formally empty shell has one too.", "Energies are from the Fermi level, and states are counted down to −12 eV. A shell may have gaps between its marks, so its centre is a mean and needn't be a level. Weight in a distant band can pull a mark far out, and the centre too.", "Densities of states are of both spins, and are converged to about 5%, except beside narrow peaks and in dips. Those at the Fermi level are averaged over about 0.1 eV, so beside a steep edge they take in its tail.", "These states are calculated without spin–orbit coupling, which would split Au 5d."], "caution": "Some of these results are doubtful; see the notes after them.", "structure": {"cell": {"a": 7.294, "b": 8.207, "c": 5.45, "beta": 99.44}, "sites": [["Mg", "2a", 0, 0, 0], ["Ag", "4i", 0.3327, 0, 0.3329], ["Au", "4h", 0, 0.165, 0.5], ["Au", "8j", 0.1672, 0.3336, 0.1656]], "relaxed_in": "r²SCAN", "starting_structure": "a calculated one from the Alexandria database"}, "values": {"filled_shells": {"Ag 4d": {"electrons_per_atom": 9.9, "centre_eV": -4.55, "lower_mark_eV": -6.1, "upper_mark_eV": -3.1}, "Au 5d": {"electrons_per_atom": 9.8, "centre_eV": -4.42, "lower_mark_eV": -6.2, "upper_mark_eV": -2.5}}, "states_at_the_fermi_level_per_eV_per_atom": 0.28, "mean_states_per_eV_per_atom_in_ranges_from_the_fermi_level": {"−1.5 to 0 eV": 0.28, "−0.3 to 0 eV": 0.27, "0 to 0.3 eV": 0.27, "0 to 1.5 eV": 0.27}, "shares_at_the_fermi_level_percent": {"Au 5d": 17, "Ag 4d": 4, "the rest": 79}, "states_at_the_fermi_level_per_eV_per_atom_of_its_element": {"Ag 4d": 0.045, "Au 5d": 0.072}}, "ground_state": {"method": "r²SCAN", "program": "our DFT code", "energy_above_hull_meV_per_atom": 67, "magnetic_order": "none"}, "notes_on_the_results": {"notes": ["Within 1.5 eV of the Fermi level the density of states, per eV and atom and averaged over about 0.1 eV, is highest (0.36) at the lower end of that range. Within 1.5 eV of the Fermi level it is lowest (0.24) at the upper end of that range.", "The rest of the states lies in shells that aren't named, such as most elements' outer s, or in no orbital, as between the atoms. At the Fermi level it is so large that the named shells are a poor description. Most metals' empty p shells aren't projected on, so their neighbours' counts and shares take in part of that weight.", "The remaining notes are on the crystal's structure and ground state.", "The crystal's relaxation moved far from the starting structure.", "The crystal's structure is within 0.1 Å of space group R-3m."]}, "run_times": {"this_property": ["Our DFT code, r²SCAN single point with density of states (9 atoms, 7×7×7 k-mesh, 12×12×12 k-mesh for the density of states): 61 s on 16 vCPUs (Intel Xeon)."]}}